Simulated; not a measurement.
{"formula": "YSc3Al8", "space_group": "P3m1", "property": "Bader charges", "method": {"name": "r²SCAN, with Bader's analysis of the density", "program": "our DFT code", "known_error": "In our tests on over 100 crystals, our DFT code's and VASP's mean charges of an element differed by 0.01 e in the median, and by about 0.3 e at most, in perchlorates, where our DFT code's match a calculation with all the electrons."}, "notes": ["Sites are numbered by element in the order of the structure's list, and are given only where an element's atoms differ by 0.05 e or more.", "A Bader charge is not an oxidation state: in a salt it's usually smaller, and in an alloy it also counts how the atoms share the space.", "Our own script averages the atoms' charges, and gives any maximum of the density on a bond between two like atoms of a non-metal or metalloid to those atoms.", "Electrons between the atoms, as in an electride, count as an atom's unless the density has a maximum there."], "caution": "The crystal's structure or ground state is in some doubt; see the notes after the results.", "values": {"mean_charges_e": {"Y": 1.37, "Sc": 1.36, "Al": -0.68}, "charges_of_unlike_sites_e": {"Al1": -0.52, "Al2": -0.59, "Al3": -0.7, "Al4": -0.75}, "mean_basin_volumes_Å3": {"Y": 16.5, "Sc": 13.0, "Al": 20.9}}, "structure": {"cell": {"a": 5.379, "c": 8.882}, "sites": [["Y", "1a", 0, 0, 0], ["Sc", "1a", 0, 0, 0.3682], ["Sc", "1b", "1/3", "2/3", 0.5], ["Sc", "1b", "1/3", "2/3", 0.8615], ["Al", "1c", "2/3", "1/3", 0.435], ["Al", "1c", "2/3", "1/3", 0.9324], ["Al", "3d", 0.4961, 0.5039, 0.1884], ["Al", "3d", 0.8372, 0.1628, 0.6799]], "relaxed_in": "r²SCAN", "starting_structure": "a calculated one from the Alexandria database"}, "ground_state": {"method": "r²SCAN", "program": "our DFT code", "energy_above_hull_meV_per_atom": 16, "magnetic_order": "none"}, "notes_on_the_results": {"notes": ["The remaining notes are on the crystal's structure and ground state.", "Another structure of this formula, one from Alexandria in space group R3m, lies 9 meV per atom below the crystal."]}, "run_times": {"this_property": ["Our DFT code, r²SCAN single point with Bader charges (12 atoms, 450 k-points): 28 s on 4 vCPUs (AMD EPYC)."]}}